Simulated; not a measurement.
{"material": "amorphous SiO₂/largely crystalline HfO₂ with an oxide layer of 75% Y and 25% P", "family": "dipole layers between amorphous silica and largely crystalline hafnia", "design": {"dopant": "P", "codopant": "Y", "share": 75}, "added_cations_1e14_per_cm2": {"P": 1.81, "Y": 5.44}, "method": "Learned potentials made this structure. NEP89 quenched the two films, and PET-MAD relaxed them, and then, with every mass set to 25 u, melted the middle of the stack at 5000 K, held it at 3200 K for 4.5 ps, cooled it to 1400 K in 9 ps and then to 100 K, and relaxed it. r²SCAN at 500 eV (PAW, Γ point, dipole correction) then relaxed it for up to 12 steps, towards 0.12 eV/Å. Atoms tagged 0 stayed where the potentials put them, and those tagged 2 moved as one body. The undoped stacks' and crystalline oxides' values were calculated beforehand in the DFT code, with the same PAW files. A threshold shift is the vacuum step of a blank, which is the same stack with a layer of HfO₂, less this stack's. In trials with P alone, no chain of bonds joined the silica to the hafnia in 3 of 16 cells. The shift of such a cell is that of two separate faces with the oxide between them, and not of a bonded gate stack.", "check_against_measurements": "This method missed its check: for six elements, differences between mean shifts were 0.32 V off, where 0.25 was allowed and predicting no change gives 0.44. That supports a large change's direction, and not its size. The other quantities are unchecked. No measured shift was compared for P. Measured with Y alone, in other stacks: −0.14 V for 0.1 nm of its oxide, and −0.22 V for 0.7 nm (Zheng et al., IEEE Transactions on Electron Devices, 2022).", "limits": "There is no silicon channel, gate metal or fixed charge, and the layer was put at the interface by hand. The potentials have no explicit long-range electrostatics. PET-MAD's energies favour large dipoles more than r²SCAN's do, so it probably exaggerates differences between layers. The slab's free faces can set its gap. The melt's height is fixed by an assumed volume for each oxide, which the added thickness mostly repeats.", "note": "This is one small glass. Its step scatters from glass to glass by 0.6 to 1.2 V, depending on the layer, so only the mean of many is a prediction. A state's shares are as the DFT code divides it among the atoms, and another division would give other shares.", "zero_of_the_shifts": "The blank only adds HfO₂ to HfO₂, which should shift nothing, yet its vacuum step lies 0.26 ± 0.05 V from that of the stack with no layer, for an unknown cause. So the zero of these shifts is unsure by about that much, and those from the blank were mostly more negative than the measured ones.", "threshold_shift_of_all_cells_V": {"mean": -0.339, "standard_error": 0.076, "cells": 128, "mean_from_the_stack_with_no_layer": -0.074}, "r2SCAN": {"vacuum_step_hafnia_less_silica_eV": 0.269, "slab_gap_eV": 3.953, "highest_filled_state_shares": {"O": 0.95, "Si": 0.0, "Hf": 0.04, "P": 0.0, "Y": 0.01}, "lowest_empty_state_shares": {"O": 0.71, "Si": 0.25, "Hf": 0.01, "P": 0.0, "Y": 0.03}, "threshold_shift_V": -1.62, "largest_force_left_eV_per_angstrom": 0.077, "dopants": {"P": {"effective_coordination_number": 3.91, "oxygen_bond_angstrom": 1.537, "share_of_its_oxygens_on_Si": 0.38, "share_of_its_oxygens_on_Hf": 0.12}, "Y": {"effective_coordination_number": 5.31, "oxygen_bond_angstrom": 2.262, "share_of_its_oxygens_on_Si": 0.16, "share_of_its_oxygens_on_Hf": 0.68}}, "Si_O_Si_bridges": 45, "oxygens_on_one_Si": 6, "O_O_bonds": 0}, "structure_from_the_learned_potentials": {"cell_angstrom": [10.5, 10.5, 29.0], "elements": "O O O O Si O O Si O Si O Si O O O O O Si Si O O Si Si Si O Si O O O Si O O O Si Si O O O Si O Si O O Si O Si O O Si O O O O O Si O O O O O O Si O Si Si O O O Si O O Si O O Hf O O O O O Hf O Hf Hf O O O Hf Hf O Hf Hf O O Hf Hf O O O O O O O O O Hf O O Hf Hf O O O O O O O Hf O O O Hf Hf Hf O Hf Hf O O O Hf O O O Hf O O O Hf O Hf O Hf O P O O O O Y O Y Y Y O O O O O O O O Y P Y O", "tags": "1110101011001110101010100111111101010000011100000000000110011100111100011122121222121121222221111111221212212122121121211121112222122112211121221111111111111111111111", "positions_angstrom": [[2.652, 5.695, 11.23], [7.885, 8.536, 9.294], [9.64, 2.324, 12.089], [5.884, 2.443, 5.329], [0.423, 0.056, 10.539], [0.564, 1.267, 5.244], [7.103, 1.415, 11.873], [8.22, 1.629, 8.129], [8.64, 6.154, 9.475], [3.879, 5.375, 10.203], [4.979, 0.571, 7.094], [3.121, 4.092, 7.512], [9.234, 10.488, 10.861], [0.55, 9.372, 9.483], [1.347, 7.736, 11.963], [8.508, 2.124, 5.089], [0.295, 8.861, 14.073], [9.2, 8.319, 5.706], [1.53, 8.28, 8.814], [8.0, 7.351, 5.1], [5.598, 0.69, 9.787], [5.835, 0.018, 8.347], [8.212, 9.06, 10.761], [1.862, 1.843, 8.606], [3.276, 1.653, 5.46], [4.404, 7.86, 8.847], [8.42, 2.103, 9.656], [3.164, 5.018, 8.807], [10.422, 5.578, 11.408], [1.252, 6.457, 11.014], [7.79, 5.699, 12.108], [1.059, 6.873, 9.463], [7.012, 6.582, 7.377], [8.894, 6.229, 11.112], [3.934, 6.487, 5.999], [3.036, 8.598, 9.321], [9.583, 1.3, 7.326], [5.411, 6.386, 5.304], [4.66, 1.943, 6.279], [0.157, 7.94, 5.057], [6.974, 6.236, 5.776], [1.163, 10.304, 11.961], [3.17, 2.035, 9.575], [8.532, 1.643, 11.208], [1.915, 0.639, 7.515], [9.534, 1.0, 5.722], [1.792, 3.168, 7.644], [2.84, 7.321, 5.14], [8.152, 7.243, 8.337], [7.395, 0.229, 7.941], [2.162, 9.77, 5.254], [4.149, 7.168, 7.44], [7.429, 4.682, 5.458], [3.195, 5.057, 6.224], [1.643, 8.293, 5.637], [7.319, 5.737, 15.787], [4.787, 6.708, 9.949], [9.048, 9.944, 5.455], [7.467, 2.858, 7.371], [9.011, 7.874, 11.513], [4.631, 4.034, 10.676], [5.806, 0.42, 11.398], [4.41, 3.12, 7.368], [1.981, 0.748, 5.869], [3.748, 2.67, 10.977], [0.742, 1.434, 9.754], [5.515, 8.958, 8.551], [2.56, 3.059, 11.965], [7.337, 3.072, 5.763], [9.196, 7.953, 7.309], [1.437, 8.235, 7.234], [1.452, 8.993, 12.937], [7.335, 5.961, 19.682], [0.341, 5.963, 19.989], [2.149, 0.551, 23.515], [0.396, 6.949, 23.939], [3.893, 0.578, 19.99], [2.152, 9.798, 21.931], [8.82, 0.964, 18.793], [5.65, 9.805, 21.927], [9.148, 0.552, 23.513], [5.649, 7.278, 22.128], [9.248, 9.775, 19.826], [5.649, 0.555, 23.512], [3.857, 3.348, 20.219], [9.333, 5.968, 17.889], [5.649, 2.028, 22.122], [7.398, 2.335, 18.438], [7.4, 8.392, 22.411], [7.4, 4.509, 23.884], [5.649, 5.804, 23.516], [0.4, 3.137, 22.413], [3.9, 4.508, 23.888], [9.216, 3.507, 18.394], [5.841, 4.377, 16.343], [0.297, 2.038, 18.778], [2.023, 6.081, 18.115], [7.427, 3.119, 16.53], [0.41, 3.412, 20.311], [5.902, 0.981, 18.605], [0.399, 4.507, 23.884], [9.15, 7.273, 22.118], [0.424, 8.553, 20.245], [7.402, 6.952, 23.938], [7.387, 9.006, 20.292], [7.4, 3.141, 22.41], [2.149, 7.27, 22.125], [9.192, 8.556, 18.276], [3.898, 8.39, 22.415], [9.126, 4.923, 19.81], [7.399, 9.759, 23.886], [0.398, 9.757, 23.882], [7.355, 3.373, 20.23], [2.149, 2.02, 22.124], [5.658, 8.621, 18.161], [3.89, 8.606, 20.252], [3.897, 6.95, 23.943], [5.55, 9.807, 19.755], [9.15, 2.023, 22.124], [3.852, 2.503, 16.489], [2.115, 1.016, 18.297], [1.768, 2.877, 16.182], [3.898, 3.141, 22.413], [2.089, 4.829, 19.75], [8.554, 8.416, 15.229], [2.152, 9.997, 19.768], [2.149, 5.801, 23.517], [5.648, 4.556, 21.929], [3.898, 1.7, 23.939], [3.9, 9.758, 23.888], [3.908, 2.071, 18.601], [7.398, 1.702, 23.937], [9.147, 9.801, 21.928], [2.938, 9.017, 13.613], [5.594, 4.856, 19.788], [9.15, 4.55, 21.927], [0.399, 1.698, 23.942], [2.06, 2.043, 14.388], [0.443, 7.381, 18.368], [2.038, 8.72, 18.228], [9.149, 5.803, 23.511], [5.1, 4.066, 14.6], [0.4, 8.386, 22.41], [2.151, 4.549, 21.932], [9.966, 7.828, 14.998], [5.431, 5.904, 17.701], [0.413, 0.546, 20.12], [4.632, 9.79, 11.988], [5.564, 3.482, 18.287], [9.289, 4.456, 16.319], [0.078, 2.13, 16.746], [7.365, 6.899, 13.906], [0.804, 3.312, 13.077], [4.212, 2.144, 14.186], [0.321, 7.611, 16.224], [6.899, 9.559, 11.464], [2.008, 3.453, 18.247], [3.891, 5.874, 19.979], [0.698, 4.216, 15.136], [9.668, 6.529, 14.224], [4.7, 1.693, 11.878], [5.344, 8.089, 13.766], [3.81, 7.36, 18.357], [4.506, 9.32, 13.471], [7.403, 7.281, 17.789], [4.818, 0.006, 14.362]]}, "structure_after_r2SCAN": {"cell_angstrom": [10.5, 10.5, 29.0], "elements": "O O O O Si O O Si O Si O Si O O O O O Si Si O O Si Si Si O Si O O O Si O O O Si Si O O O Si O Si O O Si O Si O O Si O O O O O Si O O O O O O Si O Si Si O O O Si O O Si O O Hf O O O O O Hf O Hf Hf O O O Hf Hf O Hf Hf O O Hf Hf O O O O O O O O O Hf O O Hf Hf O O O O O O O Hf O O O Hf Hf Hf O Hf Hf O O O Hf O O O Hf O O O Hf O Hf O Hf O P O O O O Y O Y Y Y O O O O O O O O Y P Y O", "tags": "1110101011001110101010100111111101010000011100000000000110011100111100011122121222121121222221111111221212212122121121211121112222122112211121221111111111111111111111", "positions_angstrom": [[2.575, 5.681, 11.207], [7.823, 8.528, 9.278], [9.543, 2.371, 12.011], [5.884, 2.443, 5.329], [0.325, 0.102, 10.434], [0.564, 1.267, 5.244], [7.048, 1.36, 11.888], [8.22, 1.629, 8.129], [8.674, 6.155, 9.434], [3.83, 5.386, 10.206], [4.979, 0.571, 7.094], [3.121, 4.092, 7.512], [9.145, 10.503, 10.792], [0.474, 9.404, 9.396], [1.342, 7.79, 11.907], [8.508, 2.124, 5.089], [0.017, 9.007, 13.782], [9.2, 8.319, 5.706], [1.492, 8.304, 8.81], [8.0, 7.351, 5.1], [5.587, 0.68, 9.783], [5.835, 0.018, 8.347], [8.144, 9.066, 10.743], [1.862, 1.843, 8.606], [3.276, 1.653, 5.46], [4.367, 7.875, 8.85], [8.342, 2.122, 9.646], [3.144, 5.03, 8.795], [10.378, 5.614, 11.407], [1.208, 6.496, 10.996], [7.665, 5.73, 11.97], [1.016, 6.894, 9.442], [7.012, 6.582, 7.377], [8.847, 6.25, 11.078], [3.934, 6.487, 5.999], [2.997, 8.62, 9.313], [9.583, 1.3, 7.326], [5.411, 6.386, 5.304], [4.66, 1.943, 6.279], [0.157, 7.94, 5.057], [6.974, 6.236, 5.776], [1.108, 10.377, 11.813], [3.134, 2.036, 9.601], [8.437, 1.645, 11.191], [1.915, 0.639, 7.515], [9.534, 1.0, 5.722], [1.792, 3.168, 7.644], [2.84, 7.321, 5.14], [8.152, 7.243, 8.337], [7.395, 0.229, 7.941], [2.162, 9.77, 5.254], [4.149, 7.168, 7.44], [7.429, 4.682, 5.458], [3.195, 5.057, 6.224], [1.643, 8.293, 5.637], [6.8, 6.082, 15.453], [4.728, 6.731, 9.966], [9.048, 9.944, 5.455], [7.467, 2.858, 7.371], [8.986, 7.891, 11.453], [4.589, 4.054, 10.672], [5.725, 0.424, 11.408], [4.41, 3.12, 7.368], [1.981, 0.748, 5.869], [3.713, 2.693, 11.0], [0.659, 1.484, 9.671], [5.48, 8.964, 8.54], [2.546, 3.056, 12.019], [7.337, 3.072, 5.763], [9.196, 7.953, 7.309], [1.437, 8.235, 7.234], [1.296, 9.098, 12.822], [6.647, 6.346, 19.368], [-0.338, 6.348, 19.718], [1.426, 0.951, 23.195], [-0.326, 7.349, 23.62], [3.142, 0.96, 19.662], [1.43, 10.197, 21.611], [8.088, 1.351, 18.528], [4.927, 10.205, 21.608], [8.425, 0.952, 23.193], [4.927, 7.678, 21.808], [8.517, 10.147, 19.512], [4.926, 0.954, 23.192], [3.187, 3.757, 19.913], [8.694, 6.331, 17.578], [4.926, 2.428, 21.802], [6.686, 2.727, 18.131], [6.678, 8.791, 22.091], [6.677, 4.909, 23.565], [4.926, 6.204, 23.196], [-0.322, 3.537, 22.093], [3.178, 4.908, 23.568], [8.5, 3.888, 18.131], [5.298, 4.814, 16.023], [-0.477, 2.406, 18.522], [1.329, 6.456, 17.828], [6.808, 3.485, 16.226], [-0.279, 3.807, 19.987], [5.206, 1.38, 18.37], [-0.324, 4.907, 23.565], [8.427, 7.673, 21.799], [-0.298, 8.943, 19.931], [6.68, 7.351, 23.618], [6.671, 9.358, 19.962], [6.677, 3.541, 22.091], [1.426, 7.67, 21.805], [8.505, 8.947, 17.941], [3.175, 8.789, 22.095], [8.446, 5.327, 19.513], [6.677, 10.159, 23.566], [-0.325, 10.156, 23.562], [6.607, 3.764, 19.909], [1.427, 2.42, 21.804], [4.968, 9.02, 17.85], [3.172, 8.996, 19.923], [3.174, 7.35, 23.623], [4.83, 10.181, 19.451], [8.428, 2.423, 21.804], [3.202, 2.493, 16.256], [1.334, 1.4, 17.929], [1.138, 2.833, 16.004], [3.176, 3.54, 22.093], [1.421, 5.199, 19.426], [8.19, 8.753, 14.697], [1.423, 10.372, 19.451], [1.426, 6.2, 23.197], [4.926, 4.956, 21.61], [3.176, 2.1, 23.619], [3.178, 10.158, 23.568], [3.229, 2.442, 18.322], [6.675, 2.102, 23.617], [8.424, 10.2, 21.608], [2.717, 9.2, 13.594], [4.901, 5.233, 19.475], [8.427, 4.95, 21.607], [-0.324, 2.098, 23.623], [1.522, 2.044, 14.205], [-0.242, 7.753, 18.116], [1.35, 9.1, 17.932], [8.426, 6.203, 23.191], [4.398, 4.285, 14.42], [-0.323, 8.786, 22.09], [1.429, 4.949, 21.612], [9.575, 8.091, 14.714], [4.796, 6.324, 17.347], [-0.313, 0.92, 19.832], [4.517, 9.825, 11.961], [4.85, 3.884, 17.909], [8.798, 4.708, 16.043], [-0.734, 2.494, 16.49], [7.058, 7.144, 13.605], [0.611, 3.514, 12.916], [3.711, 2.265, 14.093], [-0.189, 8.018, 16.01], [6.814, 9.5, 11.476], [1.395, 3.816, 17.911], [3.218, 6.269, 19.628], [0.292, 4.322, 14.904], [9.33, 6.703, 14.096], [4.669, 1.715, 11.86], [5.039, 8.208, 13.812], [3.125, 7.747, 18.0], [4.285, 9.468, 13.468], [6.725, 7.658, 17.535], [4.589, 0.178, 14.308]]}, "run_times": ["melt and quench of 2 cells with the learned potential PET-MAD, 64 runs (166 atoms): 2,109 to 5,119 s each on 4 vCPUs (AMD EPYC, Intel Xeon).", "r²SCAN relaxation, 128 runs (166 atoms): 110 to 1,414 s each on 16 vCPUs (AMD EPYC, Intel Xeon).", "HSE06 single point, 4 runs (166 atoms): 738 to 1,141 s each on 16 vCPUs (Intel Xeon)."]}